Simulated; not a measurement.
{"formula": "Pb4Zr3TiO12", "space_group": "I4mm", "property": "vacancy", "of": {"defect": "Ti vacancy", "charge": 0}, "method": {"name": "r²SCAN supercell, relaxed in a fixed cell", "program": "dft", "known_error": "In 25 pure metals the vacancy's energy was 0.3 eV from the measured one on average and up to 1.1 eV off, and five vacancies other than O's in compounds with a gap were 0.2 to 1.1 eV too low; no alloy or metallic compound was checked, and of magnetic compounds only two oxides, whose O vacancies were 0.3 and 0.9 eV too high."}, "notes": ["Those differ slightly, which adds to the error of any difference between the runs, and can by itself fail a check.", "It is in a supercell of 80 atoms that repeats every 11.5 Å.", "In the compound the chemical potential of Ti is at most its element's, and wherever it is lower, the vacancy costs less by as much.", "Only the neutral defect was calculated, though in a crystal with a gap a charged one may cost less.", "The values leave out spin–orbit coupling.", "The remaining notes are on the crystal's structure and ground state.", "The gap in r²SCAN is typically 20 to 30% too narrow, by our tests.", "With spin–orbit coupling a gap in r²SCAN is usually too narrow, so it needn't be nearer the real one than the gap without."], "caution": "Some of these results are doubtful; see the notes after them.", "values": {"formation_energy_with_its_atom_put_in_its_element_eV": 12.54, "the_same_with_no_atom_moved_eV": 17.59, "element_as": "ω-Ti (space group P6/mmm, lower in r²SCAN than its usual form)", "change_of_net_moment_muB": 2.0}, "structure": {"cell": {"a": 8.148, "c": 8.56}, "sites": [["Pb", "8c", 0.2385, 0.2385, 0], ["Zr", "2a", 0, 0, 0.2901], ["Zr", "4b", 0, 0.5, 0.2836], ["Ti", "2a", 0, 0, 0.774], ["O", "2a", 0, 0, 0.0598], ["O", "2a", 0, 0, 0.57], ["O", "4b", 0, 0.5, 0.0535], ["O", "8d", 0.2405, 0, 0.8204], ["O", "8d", 0.2511, 0, 0.3276]], "relaxed_in": "r²SCAN", "starting_structure": "an ordered model of a disordered alloy, made by putting other elements into a structure from the Materials Project or the Crystallography Open Database and relaxing it with the learned potential PET-OMat"}, "ground_state": {"method": "r²SCAN", "program": "dft", "energy_above_hull_meV_per_atom": 40, "magnetic_order": "none"}, "notes_on_the_results": {"notes": ["Another defect let the crystal relax to a form that is 3 meV per atom lower, so the crystal is unstable at 0 K.", "Relaxing moves the nearest atoms: 5 O by between 0.92 Å inwards and 0.28 Å outwards. That counts only the distance from the site, and the whole move is up to 1.56 Å. The distances that shorten by 0.4 Å or more, to under 3.6 Å, are 1 O–O from 2.90 to 1.21 Å, 2 O–Pb from 2.92 to 2.34 Å, 2 O–Pb from 2.80 to 2.36 Å, 1 Pb–Pb from 3.89 to 3.39 Å, 2 O–Pb from 3.41 to 2.71 Å, 2 O–Pb from 3.48 to 3.05 Å and 4 more, which may include new bonds.", "The crystal's gap in r²SCAN is 2.71 eV, and the vacancy leaves 2.0 empty states in it, about 1.0 eV above the valence band.", "Many real oxides, nitrides and halides trap a hole on one or two anions beside a cation's vacancy, and a functional without exact exchange tends to spread it. So such a vacancy's empty levels may lie much deeper in the gap, and nothing here shows that it is a shallow acceptor.", "The vacancy is set against the supercell relaxed without it, which lies 0.16 eV under the undistorted crystal. A learned potential (PET-OMat) gave DFT its first guess. It also pushed the atoms around this vacancy to look for other minima, and found four low ones. One of those led DFT to the form that counts. Such a search can miss a still lower one. Five further starting structures for DFT had a new bond or two between the vacancy's anions. Those gave no clearly lower form. Also relaxed: the same site from another pushed guess, 0.58 eV higher (its largest move is Pb's 1.37 Å and its shortest new contact is O–Pb at 2.11 Å); the same site from a starting structure with bonded anions, 0.93 eV higher (its largest move is Pb's 1.15 Å and its shortest new contact is O–O at 1.21 Å); the same site from another pushed guess, 1.44 eV higher (its largest move is O's 1.46 Å and its shortest new contact is O–O at 1.36 Å); the same site from the undistorted crystal, 2.80 eV higher; the same site from a starting structure with bonded anions, 3.07 eV higher; the same site from a starting structure with bonded anions, 3.54 eV higher.", "The remaining notes are on the crystal's structure and ground state.", "Another structure of this formula, one from the Materials Project in space group Pm, lies 9 meV per atom below the crystal."]}, "run_times": {"this_property": ["The learned potential PET-OMat, relaxations of a supercell with a vacancy (79 atoms, 1 defect position): 2.0 min on 16 vCPUs (AMD EPYC).", "r²SCAN relaxation in a fixed cell, 17 runs (2×2×2 k-mesh): from 51 s (79 atoms, 11 steps) to 2.9 min (79 atoms, spin-polarised, 13 steps) on 16 vCPUs (AMD EPYC), summing to 27 min.", "r²SCAN single point, 25 runs: from 28 s to 3.4 min (both of those: 79 atoms, 2×2×2 k-mesh, spin-polarised) on 16 vCPUs (AMD EPYC), summing to 26 min.", "r²SCAN single point, 2 runs (20 atoms): 7 s (32 k-points) and 19 s (4×4×4 k-mesh) on 4 vCPUs (AMD EPYC).", "r²SCAN single point, 4 runs (79 atoms, 2×2×2 k-mesh, spin-polarised): 1.9 to 2.2 min each on 16 vCPUs (AMD EPYC), summing to 8.1 min.", "Together these used 17 vCPU-hours.", "Its runs, timed or not, include those on the perfect crystal, but not any shared ones behind its element's energy."]}}